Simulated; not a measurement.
{"formula": "SrAu2GeSe2S2", "space_group": "C2", "property": "Pockels effect", "method": {"name": "r²SCAN perturbation theory for χ⁽²⁾, the Raman tensors and the Born charges, and r²SCAN+rVV10 finite displacements for the vibrations at Γ, in a clamped cell at 0 K and at low optical frequency", "program": "The DFT code, with our own scripts for combining those by Veithen, Gonze and Ghosez's formula", "known_error": "In our tests on three crystals whose gaps in r²SCAN are under 1.5 eV, CdSe's r was 0.9 times the measured one, GaAs's 1.4 times, and CuCl's had the wrong sign."}, "notes": ["r is in Voigt's notation, with x along a, y along b and z normal to both. Symmetry gives the entries that aren't listed, and all change sign in the inverted crystal.", "Each largest value is over all polarisations of the light and directions of the field. The field's sense, which isn't given, is the one that makes r positive, and its parts' signs follow that.", "A field E changes the refractive index n by −n³rE/2.", "A direction in square brackets is a lattice vector's.", "The electrons' and the ions' parts are given for the six largest entries only.", "The values leave out spin–orbit coupling."], "caution": "The crystal's structure or ground state is in some doubt; see the notes after the results.", "values": {"largest_r_pm_per_V": 4.37, "largest_n3r_pm_per_V": 68.9, "largest_n3r_over_the_permittivity_along_the_field_pm_per_V": 4.94, "of_the_largest_r": {"light_polarised": "along [111]", "field": "at θ = 54° from z and φ = −175° from x", "electrons_part_pm_per_V": 1.86, "ions_part_pm_per_V": 2.51, "clamped_permittivity_along_the_field": 14.3, "vibrations_that_give_most": [{"frequency_cm-1": 36, "part_pm_per_V": 3.03, "kinetic_energy": "53% on Sr, 22% on Se and 19% on Au"}]}, "of_the_largest_n3r_over_the_permittivity": {"light_polarised": "at θ = 71° from z and φ = 41° from x", "field": "at θ = 64° from z and φ = −142° from x", "refractive_index": 2.521, "r_pm_per_V": 3.86, "electrons_part_pm_per_V": 1.99, "ions_part_pm_per_V": 1.88, "clamped_permittivity_along_the_field": 12.5, "vibrations_that_give_most": [{"frequency_cm-1": 36, "part_pm_per_V": 2.25, "kinetic_energy": "53% on Sr, 22% on Se and 19% on Au"}]}, "r_pm_per_V": {"r61": 3.23, "r43": -2.55, "r12": 1.93, "r41": 1.59, "r63": -1.27, "r32": -1.17, "r22": -0.22, "r52": 0.07}, "electrons_parts_pm_per_V": {"r61": 2.03, "r43": -1.26, "r12": 1.71, "r41": 0.21, "r63": 0.02, "r32": -0.98}, "ions_parts_pm_per_V": {"r61": 1.2, "r43": -1.29, "r12": 0.22, "r41": 1.39, "r63": -1.29, "r32": -0.19}, "refractive_indices_for_light_polarised": {"along b": 2.417, "at θ = 60° from z and φ = 0° from x": 2.59, "at θ = 30° from z and φ = 180° from x": 2.78}}, "structure": {"cell": {"a": 10.358, "b": 7.616, "c": 6.485, "beta": 128.1}, "sites": [["Sr", "2a", 0, 0, 0], ["Au", "2b", 0, 0.3077, 0.5], ["Au", "2b", 0, 0.694, 0.5], ["Ge", "2a", 0, 0.5133, 0], ["Se", "4c", 0.1757, 0.3285, 0.9761], ["S", "4c", 0.1581, 0.6838, 0.3571]], "relaxed_in": "r²SCAN+rVV10", "starting_structure": "a calculated one from the Open Quantum Materials Database"}, "ground_state": {"method": "r²SCAN+rVV10", "program": "dft", "energy_above_hull_meV_per_atom": 55, "magnetic_order": "none"}, "notes_on_the_results": {"notes": ["The electrons' response keeps r²SCAN's own gap, which is about 1.0 eV on its k-mesh, though a mesh can miss the band edges. The cell is clamped, as above its acoustic resonances, so the part that a piezoelectric strain adds is left out.", "An assumed error of 0.06 eV/Å² in the force constants could change the largest r by about 0.51 pm/V.", "The product n³r is largest for about the same light and field as r.", "The remaining notes are on the crystal's structure and ground state.", "At its size, the gap in r²SCAN+rVV10 is typically 20 to 40% too narrow, by our tests, and can be under half the real one."]}, "run_times": {"this_property": ["r²SCAN DFPT Raman tensors and χ⁽²⁾ with their ground state (8 atoms, 4×4×4 k-mesh, 7×7×7 k-mesh for the density and further k-points of its own for the field's response): 8.7 min on 16 vCPUs (Intel Xeon).", "r²SCAN+rVV10 finite-difference Γ-point phonons with their ground state, 2 runs (8 atoms): 2.2 min (108 k-points) and 9.2 min (500 k-points) on 16 vCPUs (Intel Xeon).", "r²SCAN DFPT permittivity and Born charges with their ground state (8 atoms, 108 k-points, further k-points of its own for the field's response): 46 s on 16 vCPUs (AMD EPYC).", "Together these used 5.6 vCPU-hours."]}}